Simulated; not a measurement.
{"formula": "Rb2KTlI4", "space_group": "P2/m", "property": "relaxed structure and formation energy", "method": {"name": "r²SCAN+rVV10", "program": "our DFT code"}, "notes": ["A learned potential took the relaxation's first steps, and DFT finished it. No distortion of lower symmetry was looked for, except any that an order of spins or orbitals brings, so the crystal may be unstable against one.", "The values with spin–orbit coupling rest on a further run, with no atom moved. All the others leave it out. In our tests on six compounds, our DFT code and VASP differed by 0.01 eV per atom on average in the coupling's effect on the formation energy.", "The hull is built from a list of measured and predicted phases of these elements, in the same method. Most of those were relaxed by a learned potential and then loosely by DFT, which in a few left the potential's cell as it was.", "Without spin–orbit coupling, which lowers free atoms of Tl, Pb, Bi and Po, the cohesive energy is too high.", "A label such as Rb1 counts that element's sites, in the structure's order.", "The formation energy is relative to bcc Rb, bcc K, hcp Tl and solid I₂.", "Our list of phases has no other structure of this formula, so none was compared.", "Without spin–orbit coupling, the gap in r²SCAN+rVV10 of a halide of Tl or Pb is typically about 10% too narrow.", "With spin–orbit coupling a gap in r²SCAN+rVV10 is usually too narrow, so it needn't be nearer the real one than the gap without."], "values": {"formation_energy_eV_per_atom": -1.451, "energy_above_hull_meV_per_atom": 9, "cohesive_energy_eV_per_atom": 2.79, "band_gap_eV": 3.83, "gap_is_direct": false, "least_direct_gap_eV": 3.87, "density_g_per_cm3": 4.2, "volume_Å3_per_atom": 45.55, "magnetic_order": "none", "formation_energy_with_spin_orbit_eV_per_atom": -1.418, "band_gap_with_spin_orbit_eV": 3.44, "least_direct_gap_with_spin_orbit_eV": 3.47, "dimensions_of_bonding": 3, "is_polar": false, "nearest_neighbours_Å": {"K–I": 3.51, "Tl–I": 3.51, "Rb–I": 3.63}, "neighbours": {"Rb1": "6 I at 3.63 Å [RbI₆ octahedron]", "Rb2": "6 I at 3.63 Å [RbI₆ octahedron]", "K": "6 I at 3.51 Å [KI₆ octahedron]", "Tl": "6 I (2 at 3.51 and 4 at 3.52 Å) [TlI₆ octahedron]", "I1": "2 K at 3.51 Å, 1 Tl at 3.51 Å and 3 Rb at 3.63 Å", "I2": "1 K at 3.51 Å, 2 Tl at 3.52 Å and 3 Rb at 3.63 Å"}, "lowest_mixture_of_other_formulas": [{"formula": "RbI", "space_group": "Fm-3m", "share_of_atoms": 0.5, "formation_energy_eV_per_atom": -1.71, "structure_is_from": "the Materials Project"}, {"formula": "KI", "space_group": "Fm-3m", "share_of_atoms": 0.25, "formation_energy_eV_per_atom": -1.693, "structure_is_from": "the Materials Project"}, {"formula": "TlI", "space_group": "Cmcm", "share_of_atoms": 0.25, "formation_energy_eV_per_atom": -0.724, "structure_is_from": "the Materials Project"}], "energy_above_that_mixture_meV_per_atom": 9}, "structure": {"cell": {"a": 8.747, "b": 5.044, "c": 8.756, "beta": 109.39}, "sites": [["Rb", "1a", 0, 0, 0], ["Rb", "1f", 0, 0.5, 0.5], ["K", "1e", 0.5, 0.5, 0], ["Tl", "1g", 0.5, 0, 0.5], ["I", "2m", 0.2622, 0, 0.7542], ["I", "2n", 0.2618, 0.5, 0.2535]], "relaxed_in": "r²SCAN+rVV10", "before_relaxation": {"source": "a calculated one from the Alexandria database", "space_group": "P2/m", "cell": {"a": 8.95, "b": 5.168, "c": 8.952, "beta": 109.45}, "sites": [["Rb", "1a", 0, 0, 0], ["Rb", "1f", 0, 0.5, 0.5], ["K", "1e", 0.5, 0.5, 0], ["Tl", "1g", 0.5, 0, 0.5], ["I", "2m", 0.2615, 0, 0.7534], ["I", "2n", 0.2619, 0.5, 0.2539]]}}, "notes_on_the_results": {"notes": ["Through its 6 I, Tl shares edges with 2 Tl. That count leaves out Rb and K.", "No moments survive from a start with parallel spins.", "The band gap is indirect, from the zone-boundary point k = (0, 0, 0.5) to the zone-boundary point k = (0.5, 0, 0). The least direct gap lies at the zone-boundary point k = (0, 0, 0.5). Here k is in the reciprocal axes of the conventional cell."], "on_the_method": {"known_error": "On compounds with a large volume per atom in our tests, it missed measured formation enthalpies by 0.06 eV per atom and volumes by 1.7% on average. Its competing phases and elements may have used any of our builds. Put on one zero, their energies agreed within 0.13 meV per atom in nine of ten, but about one magnetic run in fifty ended in another state."}}, "run_times": {"relaxation_and_ground_state": ["The learned potential PET-MAD, first guess at the structure, which DFT may not use (8 atoms): 10 s on 4 vCPUs (Intel Xeon).", "Our DFT code, r²SCAN+rVV10 single point, 2 runs (8 atoms): 10 s (32 k-points, spin-polarised) and 21 s (16 k-points) on 4 vCPUs.", "Our DFT code, r²SCAN+rVV10 relaxation, 2 runs (8 atoms): 9 s (32 k-points, 5 steps) and 16 s (120 k-points, 2 steps) on 16 vCPUs (Intel Xeon).", "Our DFT code, r²SCAN+rVV10 single point with band energies (8 atoms, 32 k-points, bands at 47 k-points): 5 s on 16 vCPUs (AMD EPYC).", "Our DFT code, r²SCAN+rVV10 single point with band energies (8 atoms, 32 k-points, bands at 33 k-points): 18 s on 4 vCPUs (Intel Xeon).", "Our DFT code, r²SCAN+rVV10+SOC single point with band energies, 2 runs (8 atoms, 16 k-points): 6 s (bands at 12 k-points) and 6 s (with a search for the band edges over many further k-points) on 16 vCPUs (AMD EPYC).", "Together these used 15 vCPU-minutes."]}}